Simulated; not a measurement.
{"formula": "MoSe1.273Te0.727", "space_group": "R3m", "property": "random alloy", "of": {"alloy": "Mo(Se1-xTex)2", "x": 0.364}, "method": {"name": "r²SCAN+rVV10 on a special quasirandom cell of 99 atoms, at 0 K and without the entropy of mixing; the gap is HSE06's without spin–orbit coupling, self-consistent on one k-point, plus what a dense mesh adds in the end members, and with degenerate band edges averaged", "program": "The DFT code, and icet 4.0 for the arrangement", "known_error": "In our tests on 150 semiconductors to which it gave 1 to 4 eV, HSE06 missed the measured gap by 0.3 eV on average, and was up to about 1 eV too narrow in ionic ones; in 15 alloys, mostly of tetrahedral semiconductors, its bowing was 0.2 eV off on average."}, "notes": ["A point with no name holds a band edge of an end member, and in the alloy may lie on a valley's slope.", "The gap with spin–orbit coupling is HSE06's, less the 0.02 eV that the coupling takes from the end members' gaps in r²SCAN+rVV10, in proportion.", "The distances are means over each shared site's 3 nearest atoms.", "Te is spread evenly over 2 kinds of site, though real atoms may prefer one.", "The formation energy is relative to bcc Mo, trigonal Se and trigonal Te.", "Our list of phases has no other structure of this formula, so none was compared.", "Coordinates of k are in the reciprocal axes of the conventional cell."], "values": {"band_gap_eV": 1.38, "band_gap_with_spin_orbit_eV": 1.36, "gap_type": "indirect", "valence_top_at": "zone-boundary point k = (0, 0, 1.5)", "conduction_bottom_at": "near k = (0.19, 0.19, 0)", "least_direct_gap_eV": 1.72, "gaps_to_the_conduction_edge_at_other_points_eV": {"near k = (0.33, 0.33, 0.25)": 1.49}, "bowing_at_this_x_eV": -0.1, "end_members_gaps_in_this_structure_eV": {"MoSe2": 1.41, "MoTe2": 1.27}, "mixing_energy_meV_per_atom": 14.0, "interaction_parameter_eV_per_shared_site": 0.091, "formation_energy_eV_per_atom": -0.576, "density_g_per_cm3": 7.03, "volume_Å3_per_atom": 22.77, "volume_above_vegards_law_percent": 1.5, "mean_nearest_neighbour_distances_Å": {"Mo–Se": 2.54, "Mo–Te": 2.71}}, "structure": {"cell": {"a": 3.389, "c": 20.607}, "sites": [["Mo", "3a", 0, 0, 0], [{"Se": 0.636, "Te": 0.364}, "3a", 0, 0, 0.2505], [{"Se": 0.636, "Te": 0.364}, "3a", 0, 0, 0.4163]], "relaxed_in": "r²SCAN+rVV10", "starting_structure": "one between the relaxed MoSe2 and MoTe2, both begun in the structure of MoSe2, which is a calculated one from the Open Quantum Materials Database"}, "ground_state": {"method": "r²SCAN+rVV10", "program": "dft", "energy_above_hull_meV_per_atom": 14}, "notes_on_the_results": {"notes": ["The structure is the supercell's average, in MoSe2's symmetry, and the atoms lie up to 0.22 Å from its sites. A learned potential took the relaxation's first steps, and DFT finished it."]}, "run_times": {"this_property": ["r²SCAN+rVV10 single point, 4 runs (3 atoms): from 8 s to 21 s (both of those: 264 k-points) on 4 vCPUs, summing to 62 s.", "r²SCAN+rVV10 relaxation, 5 runs (3 atoms): from 15 s (196 k-points, 2 steps) to 78 s (196 k-points, 10 steps) on 4 vCPUs, summing to 4.1 min.", "r²SCAN+rVV10 relaxation (99 atoms, 2×2×2 k-mesh, 6 steps): 43 min on 16 vCPUs (Intel Xeon).", "r²SCAN+rVV10 single point with band energies, 7 runs (3 atoms): from 5 s (33 k-points, bands at 5 k-points) to 19 s (338 k-points, bands at 157 k-points) on 4 vCPUs, summing to 74 s.", "r²SCAN+rVV10 single point with band energies (99 atoms, 1 k-point, bands at 10 k-points): 20 min on 16 vCPUs (AMD EPYC).", "The learned potential PET-MAD, first guess at the structure, which DFT may not use (3 atoms): 12 s on 4 vCPUs (Intel Xeon).", "The learned potential PET-MAD, relaxations of the shaken end members, with the choice of their supercell (99 atoms): 35 s on 4 vCPUs (Intel Xeon).", "HSE06 single point with band energies, 4 runs (3 atoms, bands at 5 k-points): from 20 s (33 k-points) to 23 s (256 k-points) on 16 vCPUs (AMD EPYC), summing to 87 s.", "icet and the learned potential PET-MAD, search for a special quasirandom structure, and its relaxation to start DFT from (99 atoms): 46 s on 4 vCPUs (Intel Xeon).", "r²SCAN+rVV10+SOC single point with band energies, 2 runs (3 atoms, 33 k-points, bands at 5 k-points): 13 to 31 s each on 4 vCPUs.", "HSE06 single point with unfolded bands (99 atoms, 1 k-point, bands at 3 k-points): 58 min on 32 vCPUs (AMD EPYC).", "Together these used 49 vCPU-hours.", "Its runs, timed or not, include those on its pure end members."]}}